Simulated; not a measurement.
{"series": "exchange with a surface group, as the crystal changes (reaction: H₂(g) + C₂H₅* → H* + C₂H₆(g); face: (11-20); cover of the other sites: none; other atom's group: H)", "what_changes": "the crystal", "about": "These values are gathered from the members' own records, and the series may have further members that aren't given here. A pair of members is compared in the methods that have both. The methods disagree on it if two put it in opposite orders, each by more than any stated margin, and it's otherwise too close to tell if one is within that margin. Signs are counted likewise. A percentage is null where the mean size is within the margin. Agreement between methods doesn't show that they're right.", "quantities": [{"quantity": "the barrier from the lowest earlier minimum on the surface to the saddle, in eV", "methods_and_checks": ["Plane-wave PAW DFT on slabs in the DFT code, with no zero-point terms. A learned potential proposed the structures, r²SCAN+rVV10 converged them, and any other method is a single point on those. This sort of step hasn't been checked against measurements. Where 17 of our saddles' energies from the gas were set against experiments, mostly for small molecules on silicon and metals, r²SCAN+rVV10 was off by 0.38 eV on average (70% of their mean size), and too low in 16. On the same structures the error was 0.30 eV (55%) in rev-vdW-DF2, 0.28 eV (51%) in RPBE. RPBE has no dispersion term, so can put a state that dispersion binds, as it does a large adsorbed molecule, far too high. The methods' agreement is therefore also counted without it."], "members": [{"member": "GaN, at a surface Ga atom", "note": "Its own record lists a doubt. In its lowest product the fragment is on a neighbouring Ga atom, and the group's own site is bare, so the reaction energy includes any difference between those sites.", "r²SCAN+rVV10": 1.07, "HSE06-D3(BJ)": 1.11, "rev-vdW-DF2": 1.07, "RPBE": 1.2, "ωB97M-V": 1.4}, {"member": "InN, at a surface In atom", "r²SCAN+rVV10": 1.09, "HSE06-D3(BJ)": 1.2, "rev-vdW-DF2": 1.11, "RPBE": 1.25}], "agreement": {"margin": 0.03, "all methods but RPBE": {"on_each_member's_sign": {"agree": 2, "disagree": 0}, "on_each_pair's_order": {"agree": 0, "disagree": 0, "too_close_to_tell": 1}}, "all methods": {"on_each_member's_sign": {"agree": 2, "disagree": 0}, "on_each_pair's_order": {"agree": 0, "disagree": 0, "too_close_to_tell": 1}}, "HSE06-D3(BJ) against r²SCAN+rVV10": {"on_each_member's_sign": {"agree": 2, "disagree": 0}, "on_each_pair's_order": {"agree": 0, "disagree": 0, "too_close_to_tell": 1}, "mean_difference": 0.075, "mean_absolute_difference_as_percent_of_the_mean_size": 6.9, "mean_absolute_difference_in_changes_between_members_as_percent_of_their_mean_size": null}, "rev-vdW-DF2 against r²SCAN+rVV10": {"on_each_member's_sign": {"agree": 2, "disagree": 0}, "on_each_pair's_order": {"agree": 0, "disagree": 0, "too_close_to_tell": 1}, "mean_difference": 0.01, "mean_absolute_difference_as_percent_of_the_mean_size": 0.9, "mean_absolute_difference_in_changes_between_members_as_percent_of_their_mean_size": null}, "RPBE against r²SCAN+rVV10": {"on_each_member's_sign": {"agree": 2, "disagree": 0}, "on_each_pair's_order": {"agree": 0, "disagree": 0, "too_close_to_tell": 1}, "mean_difference": 0.145, "mean_absolute_difference_as_percent_of_the_mean_size": 13.4, "mean_absolute_difference_in_changes_between_members_as_percent_of_their_mean_size": null}}}, {"quantity": "the largest rise on the whole way from the reactants to the products, any desorption included, in eV", "methods_and_checks": ["Plane-wave PAW DFT on slabs in the DFT code, with no zero-point terms. A learned potential proposed the structures, r²SCAN+rVV10 converged them, and any other method is a single point on those. This sort of step hasn't been checked against measurements. Where 17 of our saddles' energies from the gas were set against experiments, mostly for small molecules on silicon and metals, r²SCAN+rVV10 was off by 0.38 eV on average (70% of their mean size), and too low in 16. On the same structures the error was 0.30 eV (55%) in rev-vdW-DF2, 0.28 eV (51%) in RPBE. RPBE has no dispersion term, so can put a state that dispersion binds, as it does a large adsorbed molecule, far too high. The methods' agreement is therefore also counted without it."], "members": [{"member": "GaN, at a surface Ga atom", "note": "Its own record lists a doubt. In its lowest product the fragment is on a neighbouring Ga atom, and the group's own site is bare, so the reaction energy includes any difference between those sites.", "r²SCAN+rVV10": 1.07, "HSE06-D3(BJ)": 1.11, "rev-vdW-DF2": 1.07, "RPBE": 1.26, "ωB97M-V": 1.4}, {"member": "InN, at a surface In atom", "r²SCAN+rVV10": 1.09, "HSE06-D3(BJ)": 1.2, "rev-vdW-DF2": 1.11, "RPBE": 1.32}], "agreement": {"margin": 0.03, "all methods but RPBE": {"on_each_member's_sign": {"agree": 2, "disagree": 0}, "on_each_pair's_order": {"agree": 0, "disagree": 0, "too_close_to_tell": 1}}, "all methods": {"on_each_member's_sign": {"agree": 2, "disagree": 0}, "on_each_pair's_order": {"agree": 0, "disagree": 0, "too_close_to_tell": 1}}, "HSE06-D3(BJ) against r²SCAN+rVV10": {"on_each_member's_sign": {"agree": 2, "disagree": 0}, "on_each_pair's_order": {"agree": 0, "disagree": 0, "too_close_to_tell": 1}, "mean_difference": 0.075, "mean_absolute_difference_as_percent_of_the_mean_size": 6.9, "mean_absolute_difference_in_changes_between_members_as_percent_of_their_mean_size": null}, "rev-vdW-DF2 against r²SCAN+rVV10": {"on_each_member's_sign": {"agree": 2, "disagree": 0}, "on_each_pair's_order": {"agree": 0, "disagree": 0, "too_close_to_tell": 1}, "mean_difference": 0.01, "mean_absolute_difference_as_percent_of_the_mean_size": 0.9, "mean_absolute_difference_in_changes_between_members_as_percent_of_their_mean_size": null}, "RPBE against r²SCAN+rVV10": {"on_each_member's_sign": {"agree": 2, "disagree": 0}, "on_each_pair's_order": {"agree": 0, "disagree": 0, "too_close_to_tell": 1}, "mean_difference": 0.21, "mean_absolute_difference_as_percent_of_the_mean_size": 19.4, "mean_absolute_difference_in_changes_between_members_as_percent_of_their_mean_size": null}}}, {"quantity": "the saddle's energy from the gas, in eV", "methods_and_checks": ["Plane-wave PAW DFT on slabs in the DFT code, with no zero-point terms. A learned potential proposed the structures, r²SCAN+rVV10 converged them, and any other method is a single point on those. This sort of step hasn't been checked against measurements. Where 17 of our saddles' energies from the gas were set against experiments, mostly for small molecules on silicon and metals, r²SCAN+rVV10 was off by 0.38 eV on average (70% of their mean size), and too low in 16. On the same structures the error was 0.30 eV (55%) in rev-vdW-DF2, 0.28 eV (51%) in RPBE. RPBE has no dispersion term, so can put a state that dispersion binds, as it does a large adsorbed molecule, far too high. The methods' agreement is therefore also counted without it."], "members": [{"member": "GaN, at a surface Ga atom", "note": "Its own record lists a doubt. In its lowest product the fragment is on a neighbouring Ga atom, and the group's own site is bare, so the reaction energy includes any difference between those sites.", "r²SCAN+rVV10": 0.88, "HSE06-D3(BJ)": 0.9, "rev-vdW-DF2": 0.96, "RPBE": 1.26, "ωB97M-V": 1.2}, {"member": "InN, at a surface In atom", "r²SCAN+rVV10": 0.98, "HSE06-D3(BJ)": 1.07, "rev-vdW-DF2": 1.05, "RPBE": 1.32}], "agreement": {"margin": 0.03, "all methods but RPBE": {"on_each_member's_sign": {"agree": 2, "disagree": 0}, "on_each_pair's_order": {"agree": 1, "disagree": 0}}, "all methods": {"on_each_member's_sign": {"agree": 2, "disagree": 0}, "on_each_pair's_order": {"agree": 1, "disagree": 0}}, "HSE06-D3(BJ) against r²SCAN+rVV10": {"on_each_member's_sign": {"agree": 2, "disagree": 0}, "on_each_pair's_order": {"agree": 1, "disagree": 0}, "mean_difference": 0.055, "mean_absolute_difference_as_percent_of_the_mean_size": 5.9, "mean_absolute_difference_in_changes_between_members_as_percent_of_their_mean_size": 70.0}, "rev-vdW-DF2 against r²SCAN+rVV10": {"on_each_member's_sign": {"agree": 2, "disagree": 0}, "on_each_pair's_order": {"agree": 1, "disagree": 0}, "mean_difference": 0.075, "mean_absolute_difference_as_percent_of_the_mean_size": 8.1, "mean_absolute_difference_in_changes_between_members_as_percent_of_their_mean_size": 10.0}, "RPBE against r²SCAN+rVV10": {"on_each_member's_sign": {"agree": 2, "disagree": 0}, "on_each_pair's_order": {"agree": 1, "disagree": 0}, "mean_difference": 0.36, "mean_absolute_difference_as_percent_of_the_mean_size": 38.7, "mean_absolute_difference_in_changes_between_members_as_percent_of_their_mean_size": 40.0}}}, {"quantity": "the adsorption energy, in eV", "methods_and_checks": ["Plane-wave PAW DFT on slabs in the DFT code, with no zero-point terms. A learned potential proposed the structures, r²SCAN+rVV10 converged them, and any other method is a single point on those. This sort of step hasn't been checked against measurements. Where 17 of our saddles' energies from the gas were set against experiments, mostly for small molecules on silicon and metals, r²SCAN+rVV10 was off by 0.38 eV on average (70% of their mean size), and too low in 16. On the same structures the error was 0.30 eV (55%) in rev-vdW-DF2, 0.28 eV (51%) in RPBE. RPBE has no dispersion term, so can put a state that dispersion binds, as it does a large adsorbed molecule, far too high. The methods' agreement is therefore also counted without it."], "members": [{"member": "GaN, at a surface Ga atom", "note": "Its own record lists a doubt. In its lowest product the fragment is on a neighbouring Ga atom, and the group's own site is bare, so the reaction energy includes any difference between those sites.", "r²SCAN+rVV10": -0.18, "HSE06-D3(BJ)": -0.21, "rev-vdW-DF2": -0.12, "RPBE": 0.06, "ωB97M-V": -0.2}, {"member": "InN, at a surface In atom", "r²SCAN+rVV10": -0.12, "HSE06-D3(BJ)": -0.14, "rev-vdW-DF2": -0.06, "RPBE": 0.07}], "agreement": {"margin": 0.03, "all methods but RPBE": {"on_each_member's_sign": {"agree": 2, "disagree": 0}, "on_each_pair's_order": {"agree": 1, "disagree": 0}}, "all methods": {"on_each_member's_sign": {"agree": 0, "disagree": 2}, "on_each_pair's_order": {"agree": 0, "disagree": 0, "too_close_to_tell": 1}}, "HSE06-D3(BJ) against r²SCAN+rVV10": {"on_each_member's_sign": {"agree": 2, "disagree": 0}, "on_each_pair's_order": {"agree": 1, "disagree": 0}, "mean_difference": -0.025, "mean_absolute_difference_as_percent_of_the_mean_size": 16.7, "mean_absolute_difference_in_changes_between_members_as_percent_of_their_mean_size": 16.7}, "rev-vdW-DF2 against r²SCAN+rVV10": {"on_each_member's_sign": {"agree": 2, "disagree": 0}, "on_each_pair's_order": {"agree": 1, "disagree": 0}, "mean_difference": 0.06, "mean_absolute_difference_as_percent_of_the_mean_size": 40.0, "mean_absolute_difference_in_changes_between_members_as_percent_of_their_mean_size": 0.0}, "RPBE against r²SCAN+rVV10": {"on_each_member's_sign": {"agree": 0, "disagree": 2}, "on_each_pair's_order": {"agree": 0, "disagree": 0, "too_close_to_tell": 1}, "mean_difference": 0.215, "mean_absolute_difference_as_percent_of_the_mean_size": 143.3, "mean_absolute_difference_in_changes_between_members_as_percent_of_their_mean_size": 83.3}}}, {"quantity": "the reaction energy, in eV", "methods_and_checks": ["Plane-wave PAW DFT on slabs in the DFT code, with no zero-point terms. A learned potential proposed the structures, r²SCAN+rVV10 converged them, and any other method is a single point on those. This sort of step hasn't been checked against measurements. Where 17 of our saddles' energies from the gas were set against experiments, mostly for small molecules on silicon and metals, r²SCAN+rVV10 was off by 0.38 eV on average (70% of their mean size), and too low in 16. On the same structures the error was 0.30 eV (55%) in rev-vdW-DF2, 0.28 eV (51%) in RPBE. RPBE has no dispersion term, so can put a state that dispersion binds, as it does a large adsorbed molecule, far too high. The methods' agreement is therefore also counted without it."], "members": [{"member": "GaN, at a surface Ga atom", "note": "Its own record lists a doubt. In its lowest product the fragment is on a neighbouring Ga atom, and the group's own site is bare, so the reaction energy includes any difference between those sites.", "r²SCAN+rVV10": -0.42, "HSE06-D3(BJ)": -0.41, "rev-vdW-DF2": -0.4, "RPBE": -0.78, "ωB97M-V": -0.42}, {"member": "InN, at a surface In atom", "r²SCAN+rVV10": -0.36, "HSE06-D3(BJ)": -0.35, "rev-vdW-DF2": -0.31, "RPBE": -0.64}], "agreement": {"margin": 0.03, "all methods but RPBE": {"on_each_member's_sign": {"agree": 2, "disagree": 0}, "on_each_pair's_order": {"agree": 1, "disagree": 0}}, "all methods": {"on_each_member's_sign": {"agree": 2, "disagree": 0}, "on_each_pair's_order": {"agree": 1, "disagree": 0}}, "HSE06-D3(BJ) against r²SCAN+rVV10": {"on_each_member's_sign": {"agree": 2, "disagree": 0}, "on_each_pair's_order": {"agree": 1, "disagree": 0}, "mean_difference": 0.01, "mean_absolute_difference_as_percent_of_the_mean_size": 2.6, "mean_absolute_difference_in_changes_between_members_as_percent_of_their_mean_size": 0.0}, "rev-vdW-DF2 against r²SCAN+rVV10": {"on_each_member's_sign": {"agree": 2, "disagree": 0}, "on_each_pair's_order": {"agree": 1, "disagree": 0}, "mean_difference": 0.035, "mean_absolute_difference_as_percent_of_the_mean_size": 9.0, "mean_absolute_difference_in_changes_between_members_as_percent_of_their_mean_size": 50.0}, "RPBE against r²SCAN+rVV10": {"on_each_member's_sign": {"agree": 2, "disagree": 0}, "on_each_pair's_order": {"agree": 1, "disagree": 0}, "mean_difference": -0.32, "mean_absolute_difference_as_percent_of_the_mean_size": 82.1, "mean_absolute_difference_in_changes_between_members_as_percent_of_their_mean_size": 133.3}}}]}